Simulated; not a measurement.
{"material": "amorphous SiO₂/largely crystalline HfO₂ with an oxide layer of 75% Al and 25% Ca", "family": "dipole layers between amorphous silica and largely crystalline hafnia", "design": {"dopant": "Ca", "codopant": "Al", "share": 75}, "added_cations_1e14_per_cm2": {"Al": 5.44, "Ca": 1.81}, "method": "Learned potentials made this structure. NEP89 quenched the two films, and PET-MAD relaxed them, and then, with every mass set to 25 u, melted the middle of the stack at 5000 K, held it at 3200 K for 4.5 ps, cooled it to 1400 K in 9 ps and then to 100 K, and relaxed it. r²SCAN at 500 eV (PAW, Γ point, dipole correction) then relaxed it for up to 12 steps, towards 0.12 eV/Å. Atoms tagged 0 stayed where the potentials put them, and those tagged 2 moved as one body. The undoped stacks' and crystalline oxides' values were calculated beforehand in the DFT code, with the same PAW files. A threshold shift is the vacuum step of a blank, which is the same stack with a layer of HfO₂, less this stack's.", "check_against_measurements": "This method missed its check: for six elements, differences between mean shifts were 0.32 V off, where 0.25 was allowed and predicting no change gives 0.44. That supports a large change's direction, and not its size. The other quantities are unchecked. Measured with Al alone, in other stacks: +40 mV for each 10¹⁴/cm² (Suarez-Segovia et al., IEEE Electron Device Letters), and +0.12 V for 0.56 nm of its oxide (Zheng et al., IEEE Transactions on Electron Devices, 2022). No measured shift was compared for Ca.", "limits": "There is no silicon channel, gate metal or fixed charge, and the layer was put at the interface by hand. The potentials have no explicit long-range electrostatics. PET-MAD's energies favour large dipoles more than r²SCAN's do, so it probably exaggerates differences between layers. The slab's free faces can set its gap. The melt's height is fixed by an assumed volume for each oxide, which the added thickness mostly repeats.", "note": "This is one small glass. Its step scatters from glass to glass by 0.6 to 1.2 V, depending on the layer, so only the mean of many is a prediction. A state's shares are as the DFT code divides it among the atoms, and another division would give other shares.", "zero_of_the_shifts": "The blank only adds HfO₂ to HfO₂, which should shift nothing, yet its vacuum step lies 0.26 ± 0.05 V from that of the stack with no layer, for an unknown cause. So the zero of these shifts is unsure by about that much, and those from the blank were mostly more negative than the measured ones. This layer's mean shift is negative from the blank and positive from the stack with no layer, so the calculation doesn't show which way it moves a threshold.", "threshold_shift_of_all_cells_V": {"mean": -0.211, "standard_error": 0.076, "cells": 126, "mean_from_the_stack_with_no_layer": 0.06}, "r2SCAN": {"vacuum_step_hafnia_less_silica_eV": 0.041, "slab_gap_eV": 3.575, "highest_filled_state_shares": {"O": 0.96, "Si": 0.0, "Hf": 0.04, "Al": 0.0, "Ca": 0.0}, "lowest_empty_state_shares": {"O": 0.6, "Si": 0.09, "Hf": 0.21, "Al": 0.07, "Ca": 0.03}, "threshold_shift_V": -1.965, "largest_force_left_eV_per_angstrom": 0.057, "dopants": {"Al": {"effective_coordination_number": 4.14, "oxygen_bond_angstrom": 1.802, "share_of_its_oxygens_on_Si": 0.67, "share_of_its_oxygens_on_Hf": 0.43}, "Ca": {"effective_coordination_number": 5.19, "oxygen_bond_angstrom": 2.342, "share_of_its_oxygens_on_Si": 0.45, "share_of_its_oxygens_on_Hf": 0.55}}, "Si_O_Si_bridges": 38, "oxygens_on_one_Si": 20, "O_O_bonds": 0}, "structure_from_the_learned_potentials": {"cell_angstrom": [10.5, 10.5, 29.0], "elements": "O O O O O Si O Si O O O O Si O Si O Si O Si O O O O Si O Si Si Si O Si O O O Si O Si Si O Si Si O O Si O O Si O Si O O O O O O O Si Si O O O O Si O O O O O O Si O O Si O O O O Hf O Hf Hf Hf Hf O O O O O O O Hf O O O O O O Hf O Hf Hf O O O O O O Hf O O O O Hf O Hf O O O Hf O Hf O O O O Hf O O O O O Hf Hf Hf O O Hf Hf O O Hf O Hf Hf Hf O Al O O Al O Ca O O Al O O Al Al O O Al Ca O", "tags": "1110100010101001100111111110100100011111110100100011001110100000010000101121112222212122212111212212111121221121212122222211221222121111121121121111111111111111111", "positions_angstrom": [[4.117, 1.985, 10.322], [2.889, 8.061, 10.397], [8.342, 0.972, 11.983], [7.817, 4.798, 8.244], [0.088, 4.168, 12.312], [1.522, 1.25, 6.493], [5.402, 3.393, 7.987], [4.64, 0.647, 6.624], [2.593, 4.965, 14.832], [2.52, 8.545, 5.673], [4.174, 4.56, 10.059], [1.077, 5.396, 6.974], [4.226, 0.539, 9.641], [9.558, 6.74, 8.205], [8.636, 4.002, 7.088], [9.403, 0.95, 9.519], [4.294, 8.488, 11.127], [3.071, 0.876, 6.379], [10.462, 2.067, 8.846], [0.59, 9.855, 15.326], [4.434, 8.046, 12.718], [7.436, 9.607, 10.209], [0.565, 0.246, 17.6], [9.335, 5.037, 11.747], [0.835, 1.844, 12.84], [0.944, 8.268, 15.407], [2.69, 1.868, 18.855], [1.106, 8.886, 6.39], [7.203, 7.869, 12.308], [4.436, 5.568, 5.992], [0.708, 10.421, 5.93], [9.538, 4.975, 10.168], [4.964, 9.688, 5.99], [10.241, 6.297, 6.786], [1.336, 2.779, 5.887], [8.007, 9.095, 15.012], [6.605, 3.996, 13.002], [0.684, 2.708, 10.179], [4.061, 3.357, 11.148], [8.77, 0.018, 10.736], [5.462, 7.688, 10.359], [7.801, 6.895, 10.021], [2.011, 4.146, 6.52], [1.758, 7.77, 14.06], [1.316, 8.785, 8.017], [4.153, 4.334, 8.472], [2.613, 3.499, 11.857], [5.995, 3.208, 6.463], [0.04, 7.7, 6.008], [4.352, 5.691, 7.613], [8.597, 4.985, 17.401], [2.13, 8.29, 16.565], [7.597, 3.036, 6.357], [9.241, 5.176, 6.118], [2.815, 10.357, 9.283], [1.073, 2.954, 11.723], [6.979, 8.116, 10.652], [9.753, 3.099, 7.829], [9.675, 9.264, 11.251], [5.626, 4.54, 5.598], [3.855, 8.33, 7.912], [4.02, 8.399, 6.282], [4.667, 7.1, 5.546], [5.421, 1.825, 5.858], [1.115, 1.322, 8.038], [4.699, 10.05, 10.88], [2.792, 3.655, 7.873], [5.012, 0.698, 8.208], [2.661, 8.774, 8.934], [3.067, 4.83, 5.478], [3.404, 0.721, 17.869], [8.626, 5.834, 9.174], [8.691, 9.251, 16.474], [5.932, 0.529, 19.78], [2.299, 2.068, 23.521], [3.264, 5.494, 17.363], [2.344, 7.1, 18.403], [6.609, 3.226, 18.496], [7.549, 8.465, 23.094], [2.298, 5.879, 21.999], [0.549, 8.466, 23.096], [0.549, 3.215, 23.096], [7.549, 6.992, 21.706], [9.459, 5.81, 19.772], [0.548, 9.717, 21.512], [9.422, 1.386, 14.912], [0.55, 1.744, 21.706], [5.8, 7.32, 23.52], [0.549, 4.467, 21.513], [4.479, 5.09, 15.466], [9.297, 9.759, 23.467], [5.816, 5.495, 16.905], [2.036, 5.714, 19.854], [3.82, 2.872, 19.316], [9.298, 2.068, 23.52], [9.325, 0.39, 19.857], [4.05, 8.465, 23.097], [7.548, 1.743, 21.706], [5.978, 7.607, 17.171], [5.798, 5.879, 21.998], [6.95, 7.828, 15.111], [0.258, 7.958, 18.626], [7.607, 7.233, 18.184], [7.842, 4.522, 12.097], [2.298, 7.319, 23.522], [9.191, 8.722, 13.995], [5.798, 0.63, 21.996], [9.299, 7.318, 23.521], [9.078, 3.214, 19.509], [5.611, 9.522, 17.47], [4.047, 4.465, 21.515], [9.484, 6.789, 17.58], [7.548, 9.716, 21.51], [1.888, 3.97, 16.468], [4.047, 9.715, 21.513], [5.829, 5.457, 19.75], [2.296, 9.76, 23.47], [2.298, 0.63, 21.997], [0.549, 6.993, 21.707], [9.299, 0.63, 21.995], [5.798, 2.069, 23.521], [5.798, 4.511, 23.472], [4.582, 7.179, 15.036], [0.146, 3.807, 15.258], [7.548, 3.215, 23.096], [4.049, 1.743, 21.707], [4.065, 3.414, 16.478], [4.048, 6.992, 21.71], [7.546, 4.466, 21.513], [2.296, 4.51, 23.473], [7.754, 1.524, 19.192], [9.299, 5.88, 21.997], [7.699, 4.833, 19.246], [10.365, 7.107, 15.746], [2.029, 0.868, 19.923], [4.479, 9.711, 19.059], [4.786, 4.323, 18.439], [9.298, 4.508, 23.47], [2.495, 8.968, 19.271], [2.347, 0.106, 16.203], [5.799, 9.761, 23.469], [0.58, 9.814, 19.38], [0.388, 4.353, 19.448], [4.049, 3.215, 23.097], [5.99, 5.332, 13.821], [3.439, 8.305, 14.259], [9.642, 6.474, 12.402], [8.44, 1.31, 17.371], [9.638, 0.263, 16.492], [1.509, 2.894, 18.292], [0.683, 5.709, 14.006], [3.488, 9.926, 14.806], [0.716, 5.375, 17.657], [0.452, 2.204, 14.499], [7.224, 10.395, 14.47], [1.82, 1.936, 15.594], [9.092, 8.133, 12.425], [8.037, 1.208, 13.681], [7.221, 2.847, 13.982], [4.423, 7.611, 18.527], [5.972, 7.245, 13.697], [8.312, 3.217, 16.171], [5.309, 3.455, 12.184]]}, "structure_after_r2SCAN": {"cell_angstrom": [10.5, 10.5, 29.0], "elements": "O O O O O Si O Si O O O O Si O Si O Si O Si O O O O Si O Si Si Si O Si O O O Si O Si Si O Si Si O O Si O O Si O Si O O O O O O O Si Si O O O O Si O O O O O O Si O O Si O O O O Hf O Hf Hf Hf Hf O O O O O O O Hf O O O O O O Hf O Hf Hf O O O O O O Hf O O O O Hf O Hf O O O Hf O Hf O O O O Hf O O O O O Hf Hf Hf O O Hf Hf O O Hf O Hf Hf Hf O Al O O Al O Ca O O Al O O Al Al O O Al Ca O", "tags": "1110100010101001100111111110100100011111110100100011001110100000010000101121112222212122212111212212111121221121212122222211221222121111121121121111111111111111111", "positions_angstrom": [[4.144, 2.005, 10.316], [2.92, 8.066, 10.39], [8.408, 1.008, 11.94], [7.817, 4.798, 8.244], [0.16, 4.204, 12.277], [1.522, 1.25, 6.493], [5.402, 3.393, 7.987], [4.64, 0.647, 6.624], [2.789, 5.107, 14.748], [2.52, 8.545, 5.673], [4.205, 4.581, 10.047], [1.077, 5.396, 6.974], [4.225, 0.553, 9.642], [9.558, 6.74, 8.205], [8.636, 4.002, 7.088], [9.397, 0.968, 9.474], [4.334, 8.504, 11.114], [3.071, 0.876, 6.379], [10.462, 2.067, 8.846], [0.772, 9.982, 15.234], [4.539, 8.074, 12.684], [7.456, 9.644, 10.167], [0.841, 0.35, 17.5], [9.407, 5.068, 11.716], [0.912, 1.859, 12.783], [1.126, 8.395, 15.291], [3.057, 1.985, 18.72], [1.106, 8.886, 6.39], [7.288, 7.933, 12.268], [4.436, 5.568, 5.992], [0.708, 10.421, 5.93], [9.599, 5.01, 10.134], [4.964, 9.688, 5.99], [10.241, 6.297, 6.786], [1.336, 2.779, 5.887], [8.192, 9.183, 14.944], [6.688, 4.054, 12.947], [0.708, 2.726, 10.151], [4.111, 3.381, 11.145], [8.795, 0.038, 10.7], [5.502, 7.73, 10.318], [7.81, 6.904, 10.005], [2.011, 4.146, 6.52], [1.914, 7.892, 13.934], [1.316, 8.785, 8.017], [4.153, 4.334, 8.472], [2.657, 3.542, 11.825], [5.995, 3.208, 6.463], [0.04, 7.7, 6.008], [4.352, 5.691, 7.613], [8.903, 5.097, 17.322], [2.382, 8.406, 16.392], [7.597, 3.036, 6.357], [9.241, 5.176, 6.118], [2.817, 10.363, 9.273], [1.125, 2.981, 11.686], [7.018, 8.153, 10.623], [9.753, 3.099, 7.829], [9.716, 9.277, 11.155], [5.626, 4.54, 5.598], [3.855, 8.33, 7.912], [4.02, 8.399, 6.282], [4.667, 7.1, 5.546], [5.421, 1.825, 5.858], [1.115, 1.322, 8.038], [4.711, 10.072, 10.865], [2.792, 3.655, 7.873], [5.012, 0.698, 8.208], [2.661, 8.774, 8.934], [3.067, 4.83, 5.478], [3.72, 0.843, 17.705], [8.626, 5.834, 9.174], [8.897, 9.369, 16.387], [6.291, 0.659, 19.67], [2.695, 2.21, 23.417], [3.569, 5.621, 17.253], [2.664, 7.224, 18.284], [6.948, 3.361, 18.396], [7.945, 8.608, 22.99], [2.694, 6.022, 21.894], [0.945, 8.609, 22.992], [0.945, 3.358, 22.992], [7.945, 7.135, 21.602], [9.833, 5.928, 19.665], [0.944, 9.86, 21.407], [9.551, 1.493, 14.841], [0.946, 1.887, 21.602], [6.196, 7.463, 23.416], [0.945, 4.61, 21.409], [4.678, 5.201, 15.414], [9.693, 9.902, 23.363], [6.116, 5.565, 16.784], [2.418, 5.844, 19.735], [4.192, 2.973, 19.193], [9.694, 2.21, 23.416], [9.699, 0.523, 19.761], [4.446, 8.608, 22.993], [7.944, 1.885, 21.602], [6.298, 7.682, 17.119], [6.194, 6.022, 21.894], [7.178, 7.88, 15.045], [0.602, 8.087, 18.535], [7.924, 7.343, 18.138], [7.911, 4.537, 12.003], [2.694, 7.461, 23.418], [9.363, 8.818, 13.905], [6.194, 0.772, 21.891], [9.695, 7.461, 23.417], [9.448, 3.332, 19.43], [5.934, 9.609, 17.367], [4.443, 4.608, 21.411], [9.794, 6.889, 17.546], [7.944, 9.859, 21.406], [2.108, 4.064, 16.348], [4.443, 9.858, 21.408], [6.193, 5.593, 19.651], [2.692, 9.903, 23.366], [2.694, 0.773, 21.892], [0.945, 7.136, 21.603], [9.695, 0.773, 21.891], [6.194, 2.212, 23.416], [6.194, 4.654, 23.368], [4.785, 7.303, 15.004], [0.346, 3.913, 15.169], [7.944, 3.357, 22.992], [4.445, 1.886, 21.603], [4.272, 3.515, 16.356], [4.444, 7.134, 21.606], [7.942, 4.609, 21.409], [2.692, 4.653, 23.369], [8.113, 1.638, 19.14], [9.695, 6.022, 21.893], [8.057, 4.933, 19.189], [10.583, 7.219, 15.673], [2.425, 0.984, 19.805], [4.823, 9.84, 18.953], [5.118, 4.48, 18.38], [9.694, 4.651, 23.365], [2.843, 9.101, 19.121], [2.581, 0.23, 16.092], [6.195, 9.903, 23.365], [0.937, 9.943, 19.286], [0.761, 4.464, 19.368], [4.445, 3.357, 22.993], [6.136, 5.423, 13.725], [3.593, 8.39, 14.254], [9.699, 6.503, 12.377], [8.737, 1.422, 17.312], [9.879, 0.354, 16.414], [1.86, 3.008, 18.2], [0.86, 5.805, 13.927], [3.675, 10.055, 14.661], [1.027, 5.482, 17.568], [0.586, 2.295, 14.44], [7.36, 10.45, 14.403], [1.997, 2.038, 15.483], [9.181, 8.173, 12.37], [8.152, 1.286, 13.646], [7.31, 2.914, 13.926], [4.743, 7.702, 18.447], [6.118, 7.332, 13.672], [8.401, 3.334, 16.163], [5.373, 3.504, 12.154]]}, "run_times": ["melt and quench of 2 cells with the learned potential PET-MAD, 64 runs (163 atoms): 1,989 to 5,285 s each on 4 vCPUs (AMD EPYC, Intel Xeon).", "r²SCAN relaxation, 127 runs (163 atoms): 100 to 832 s each on 16 vCPUs (AMD EPYC, Intel Xeon).", "HSE06 single point, 4 runs (163 atoms): 403 to 799 s each on 16 vCPUs (AMD EPYC, Intel Xeon)."]}